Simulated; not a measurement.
{"formula": "Rb5(HF2)F4·2H2O", "space_group": "Pccn", "property": "lattice thermal conductivity", "of": {"temperature_K": 300}, "method": {"name": "the phonons' Boltzmann equation with three-phonon, four-phonon and isotope scattering, and wave-like tunnelling between branches, on forces from r²SCAN", "program": "The DFT code, phono3py 4.13 and FourPhonon 1.3, with our own scripts for the force constants", "known_error": "In our tests near 300 K, some in PBEsol, crystals that were too anharmonic for this method or had imaginary modes came out at 0.3 to 4 times the measured value."}, "notes": ["The crystal is taken as perfectly ordered, and any mixing of its elements on one kind of site, as in a solid solution, would usually lower the conductivity, and greatly if their masses differ widely.", "An element's sites are numbered in the order in which the structure lists them.", "Wavevectors q are in the reciprocal axes of the conventional cell.", "The remaining notes are on the crystal's structure and ground state.", "The gap in r²SCAN is typically 20 to 30% too narrow, by our tests."], "caution": "Some of these results are doubtful; see the notes after them.", "structure": {"cell": {"a": 11.864, "b": 13.443, "c": 7.05}, "sites": [["Rb", "4c", 0.25, 0.25, 0.1838], ["Rb", "8e", 0.0486, 0.6645, 0.1385], ["Rb", "8e", 0.1588, 0.5171, 0.6067], ["O", "8e", 0.0626, 0.0466, 0.7197], ["H", "4d", 0.25, 0.75, 0.3668], ["H", "8e", 0.0631, 0.0995, 0.8183], ["H", "8e", 0.1079, 0.0698, 0.6094], ["F", "8e", 0.0478, 0.1664, 0.002], ["F", "8e", 0.1757, 0.1021, 0.4307], ["F", "8e", 0.2348, 0.6666, 0.8655]], "relaxed_in": "r²SCAN", "starting_structure": "a calculated one from the Materials Project"}, "values": {"conductivity_W_per_m_K": null}, "ground_state": {"method": "r²SCAN", "program": "dft", "energy_above_hull_meV_per_atom": 0, "magnetic_order": "none"}, "notes_on_the_results": {"notes": ["The conductivity isn't settled, since at 300 K the calculated widths of its phonons are on average 37.4% of their frequencies, counting none as over 100%, and we trust this perturbation theory only up to 8%. Without four-phonon scattering, whose calculated rates are unsure once they are so high, the mean width would be 9.2%. The fitted force constants give no imaginary phonon.", "The solution itself came to 0.77 W/(m K), as a mean over directions. That and the figures below may be far off, and count as no values. In our tests, crystals that were too anharmonic mostly came out at 0.4 to 0.9 times their measured conductivities, but CuI at 4 times. The force constants were fitted to the forces in 36 randomly displaced supercells, with Born charges found by perturbation theory with r²SCAN.", "By direction, the solution came to 0.45 W/(m K) along a, 0.79 along b and 1.08 along c.", "The heat capacity is 1.89 MJ/(m³ K). In displacements as large as classical thermal motion's, the cubic forces are 28% of the harmonic ones. The strongest bonds set that figure, which says little of a loosely held atom. Over all the modes, most of which carry little heat, the phonons' widths are on average 37.4% of their frequencies, and would be 9.2% without four-phonon scattering. Four-phonon collisions make 61% of the scattering of those that carry the heat.", "Half of the heat is carried by phonons below 43 cm⁻¹, and nine tenths below 202, in a spectrum that reaches 3183 and whose widest gap runs from 1674 to 3104. Half is carried by free paths of over 0.29 nm, in modes that hold 2.9% of the heat capacity. Half is carried by phonons that are faster than 0.97 km/s, and half by those that live longer than 0.35 ps. These medians follow whichever modes still carry the heat, so more scattering can raise them. Those figures are of the mean over directions. In the worst one, half of the heat is carried by modes that hold 0.29% of the heat capacity, and the carriers' velocities have a median component that way of 1.0 km/s, and their lifetimes a median of 0.49 ps. In the best, those are 3.1%, 0.70 km/s and 0.29 ps.", "By frequency, in steps of 50 cm⁻¹ from zero, the shares of the heat are 54, 23, 6, 7, 5, 0 and 4%, with 1% above 350. By branch, counted from the lowest at each wavevector, the first 6 carry 12, 21, 4, 2, 3 and 2%, and the other 210 together 55%.", "These are the 8 modes with the largest shares of the heat on this mesh of 45 wavevectors, each with its number of equivalent wavevectors, its frequency, speed and lifetime, and their joint share: branch 2 at q = (1/3, 0, 0), ×2, 15 cm⁻¹, 1.6 km/s, 2.7 ps, 6.5%; branch 2 at q = (0, 0, 1/5), ×2, 14 cm⁻¹, 1.4 km/s, 3.0 ps, 5.6%; branch 1 at q = (1/3, 0, 0), ×2, 13 cm⁻¹, 1.2 km/s, 2.3 ps, 3.4%; branch 2 at q = (1/3, 0, 1/5), ×4, 21 cm⁻¹, 1.5 km/s, 0.89 ps, 3.2%; branch 1 at q = (1/3, 1/3, 0), ×4, 19 cm⁻¹, 1.4 km/s, 0.90 ps, 3.0%; branch 2 at q = (1/3, 1/3, 1/5), ×8, 23 cm⁻¹, 1.2 km/s, 0.49 ps, 1.9%; branch 3 at q = (0, 1/3, 1/5), ×4, 22 cm⁻¹, 1.7 km/s, 0.43 ps, 1.9%; branch 12 at q = (0, 1/3, 1/5), ×4, 44 cm⁻¹, 1.2 km/s, 0.68 ps, 1.5%. The modes nearest Γ also stand for the longer waves that the mesh misses, so their shares, and those of the lowest frequencies, depend on the mesh. The four-phonon rates are sampled at random, so the lifetime and share of a mode that is scattered mostly that way can be far off.", "It would be 14% higher without four-phonon scattering, the same with one isotope of each element, and the same by relaxation times, which treat every collision as resisting the flow. Tunnelling between modes gives 96% of it, or 0.74 W/(m K), which is left out of the shares of the heat above. In grains of 100 nm, whose walls scatter every phonon, it is 0.77 W/(m K), or 100% as much. That includes 0.74 W/(m K) of tunnelling, which was calculated again with the walls' scattering added to the modes' widths. Of the heat in those grains, tunnelling aside, half is carried below 43 cm⁻¹ and nine tenths below 203, and the lowest three branches carry 37%. With tunnelling, the conductivity within such a grain is 0.45 W/(m K) along a, 0.79 along b and 1.08 along c. Tunnelling isn't calculated again for the mean values without four-phonon scattering and with one isotope of each element, but is held at 0.74 W/(m K).", "By the fitted force constants, the lowest optical mode at Γ is 9 cm⁻¹, with 66% of its kinetic energy on Rb (38% on Rb2 and 28% on Rb3), 21% on F (13% on F3) and 12% on O; and the lowest mode of the waves that double the cell, at q = (0, 1/2, 0), is 14 cm⁻¹, moving the atoms mostly along a, with 71% of its kinetic energy on Rb (33% on Rb2 and 32% on Rb3) and 20% on F (10% on F3). Under 40 cm⁻¹ the fit can be off by tens of cm⁻¹, and can hide a weak instability. A mode can be low because its atoms are heavy, so these shares needn't show which atom is held most loosely.", "At 300 K its phonons are strongly damped. Heat then also shifts their frequencies, which is left out, and can change the value by a third or more. The widths and the four-phonon share may be too high, and the conductivity too low, since the crystal has stiff bonds, with phonons up to 3183 cm⁻¹, and where such bonds swing, as in a molecular ion, this method can overstate four-phonon scattering. Hydrogen's zero-point motion is large, and its effect on the force constants is left out. In our test, r²SCAN gave LiH 1.5 times its measured conductivity, and NaH 3 times a pressed pellet's.", "In its harmonic spectrum, by frozen waves, a mode at Γ or on the zone's boundary is too soft, beside the calculation's noise, to be sure of its frequency or that it's real."]}, "run_times": {"this_property": ["Drawing of randomly displaced supercells: 9 s on 4 vCPUs (AMD EPYC).", "r²SCAN single point, 40 runs: from 17 s (216 atoms, 1 k-point) to 2.2 min (360 atoms, 2 k-points) on 16 vCPUs (Intel Xeon), summing to 33 min.", "r²SCAN DFPT permittivity and Born charges with their ground state (72 atoms, 8 k-points, further k-points of its own for the field's response): 46 s on 16 vCPUs (Intel Xeon).", "phono3py and FourPhonon, phonon Boltzmann transport with three-phonon scattering and randomly sampled four-phonon processes, after a fit of force constants to given forces (72 atoms, 45 three-phonon q-points): 17 min on 16 vCPUs (AMD EPYC).", "Together these used 14 vCPU-hours."]}}